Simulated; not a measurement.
{"formula": "MnInIBr2", "space_group": "P2_1/m", "property": "orbital make-up of the electronic states", "method": {"name": "r²SCAN+U+rVV10 (U = 1.7 eV on Mn), with Löwdin's projections of the states", "program": "our DFT code", "known_error": "In our tests on eleven compounds of Cr to Ni, VASP's U, which acts on other orbitals than our DFT code's, gave the d states 1 to 9 points more of the valence edge, in one made the lowest empty state another band's, and moved the d states' centre up by up to 0.4 eV and the anion's p down by up to 0.6 in the five where those were compared, while another choice of orbitals often changes a share by 10 to 60% of itself."}, "notes": ["Our DFT code projects the states on free atoms' orbitals, made orthogonal by Löwdin's method, and our own script averages over energy, so counts and shares are approximate.", "A shell's centre is the mean energy of the middle 80% of its filled states, over all its element's atoms, and its marks are the means around their 10% and 90% points. Its count includes its share of the bonds, so a formally empty shell has one too.", "The U lowers the filled states of the shell that it acts on and raises the empty ones, so these figures depend on its size.", "The shares of the highest filled and the lowest empty state are means over any states that are degenerate with them. Those within 0.3 eV can differ, since a flatter band nearby can outweigh that state.", "The rest of the states lies in shells that aren't named, such as most elements' outer s, or in no orbital, as between the atoms. Most metals' empty p shells aren't projected on, so their neighbours' counts and shares take in part of that weight.", "These states are calculated without spin–orbit coupling, which would split Br 4p, I 5p and In 5p.", "The remaining notes are on the crystal's structure and ground state.", "In our tests on five chlorides and bromides, the gap in r²SCAN with a U was up to 1.5 eV too narrow.", "r²SCAN+U+rVV10 can choose the wrong magnetic order, or give one to a crystal that really has none."], "caution": "The crystal's structure or ground state is in some doubt; see the notes after the results.", "structure": {"cell": {"a": 6.67, "b": 4.101, "c": 12.93, "beta": 101.16}, "sites": [["Mn", "2e", 0.0068, 0.25, 0.1894], ["In", "2e", 0.3938, 0.25, 0.5948], ["I", "2e", 0.4186, 0.25, 0.2121], ["Br", "2e", 0.152, 0.25, 0.9076], ["Br", "2e", -0.044, 0.25, 0.3776]], "relaxed_in": "r²SCAN+U+rVV10 (U = 1.7 eV on Mn)", "starting_structure": "a calculated one from the Alexandria database"}, "values": {"filled_shells": {"Mn 3d": {"electrons_per_atom": 5.2, "centre_eV": -4.28, "lower_mark_eV": -5.1, "upper_mark_eV": -2.1}, "In 5s": {"electrons_per_atom": 1.8, "centre_eV": -3.21, "lower_mark_eV": -5.4, "upper_mark_eV": -0.4}, "In 5p": {"electrons_per_atom": 1.1, "centre_eV": null, "lower_mark_eV": null, "upper_mark_eV": -1.3}, "I 5p": {"electrons_per_atom": 5.4, "centre_eV": -2.21, "lower_mark_eV": -4.3, "upper_mark_eV": -1.0}, "Br 4p": {"electrons_per_atom": 5.5, "centre_eV": -3.07, "lower_mark_eV": -4.9, "upper_mark_eV": -1.7}}, "shares_within_0.3_eV_of_the_valence_band_top_percent": {"In 5s": 46, "I 5p": 32, "Br 4p": 18, "In 5p": 2, "Mn 3d": 2, "the rest": 2}, "shares_within_0.3_eV_of_the_conduction_band_bottom_percent": {"In 5p": 64, "In 5s": 8, "I 5p": 8, "Br 4p": 6, "Mn 3d": 6, "the rest": 8}, "shares_of_the_highest_filled_state_percent": {"In 5s": 45, "I 5p": 34, "Br 4p": 18, "Mn 3d": 1, "the rest": 1}, "shares_of_the_lowest_empty_state_percent": {"In 5p": 66, "In 5s": 9, "I 5p": 7, "Br 4p": 5, "Mn 3d": 4, "the rest": 8}}, "ground_state": {"method": "r²SCAN+U+rVV10", "program": "our DFT code", "energy_above_hull_meV_per_atom": 107, "magnetic_order": "antiferromagnetic"}, "notes_on_the_results": {"notes": ["Part of In 5p lies far down, among the s bands, which pull its lower mark down to −13.5 eV, and can pull its centre too, which comes out at −3.96 eV, so neither is given as a value.", "Energies are from the valence-band top, and states are counted down to −12 eV, or −17 for In 5s, In 5p, I 5p and Br 4p. A shell may have gaps between its marks, so its centre is a mean and needn't be a level. Weight in a distant band can pull a mark far out, and the centre too.", "The remaining notes are on the crystal's structure and ground state.", "The crystal's relaxation moved far from the starting structure."]}, "run_times": {"this_property": ["Our DFT code, r²SCAN+U+rVV10 single point with density of states (20 atoms, 48 k-points, 320-point k-mesh for the density of states, spin-polarised): 7.0 min on 16 vCPUs (Intel Xeon)."]}}